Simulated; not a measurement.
{"formula": "C14H8Mn2N12W", "space_group": "P-1", "property": "Bader charges", "method": {"name": "r²SCAN+rVV10, with Bader's analysis of the density", "program": "our DFT code", "known_error": "In our tests on over 100 crystals, our DFT code's and VASP's mean charges of an element differed by 0.01 e in the median, and by about 0.3 e at most, in perchlorates, where our DFT code's match a calculation with all the electrons."}, "notes": ["Sites are numbered by element in the order of the structure's list, and are given only where an element's atoms differ by 0.05 e or more.", "A Bader charge is not an oxidation state: in a salt it's usually smaller, and in an alloy it also counts how the atoms share the space.", "Our own script averages the atoms' charges, and gives any maximum of the density on a bond between two like atoms of a non-metal or metalloid to those atoms.", "The values leave out spin–orbit coupling.", "The remaining notes are on the crystal's structure and ground state.", "Without a U, the gap in r²SCAN+rVV10 of a compound with moments on an open d shell can be several times too narrow.", "r²SCAN+rVV10 can choose the wrong magnetic order, or give one to a crystal that really has none."], "caution": "The crystal's structure or ground state is in some doubt; see the notes after the results.", "values": {"mean_charges_e": {"Mn": 1.55, "W": 2.08, "C": 0.73, "N": -1.44, "H": 0.23}, "charges_of_unlike_sites_e": {"C1": 0.43, "C2": 1.08, "C3": 0.39, "C4": 0.38, "C5": 0.38, "C6": 1.09, "C7": 0.85, "C8": 0.81, "C9": 0.78, "C10": 0.81, "C11": 0.81, "C12": 0.83, "C13": 0.82, "C14": 0.8, "N1": -1.37, "N2": -1.37, "N3": -1.5, "N4": -1.35, "N5": -1.33, "N6": -1.49, "N7": -1.43, "N8": -1.51, "N9": -1.48, "N10": -1.46, "N11": -1.5, "N12": -1.49, "H1": 0.11, "H2": 0.14, "H3": 0.15, "H4": 0.55, "H5": 0.11, "H6": 0.48, "H7": 0.13, "H8": 0.15}, "mean_basin_volumes_Å3": {"Mn": 12.3, "W": 10.7, "C": 9.9, "N": 18.8, "H": 5.5}}, "structure": {"cell": {"a": 9.721, "b": 9.786, "c": 10.752, "alpha": 95.15, "beta": 104.42, "gamma": 102.39}, "sites": [["Mn", "2i", 0.1142, 0.2339, 0.4719], ["Mn", "2i", 0.347, 0.7161, 0.1969], ["W", "2i", 0.4263, 0.7346, 0.7127], ["C", "2i", 0.0128, 0.6204, 0.1958], ["C", "2i", 0.0317, 0.6819, 0.0111], ["C", "2i", 0.0587, 0.9697, 0.2492], ["C", "2i", 0.0708, 0.9334, 0.3707], ["C", "2i", 0.1265, 0.3987, 0.8813], ["C", "2i", 0.1604, 0.1207, 0.7312], ["C", "2i", 0.2102, 0.7725, 0.6766], ["C", "2i", 0.2738, 0.5369, 0.6325], ["C", "2i", 0.3723, 0.7267, 0.8944], ["C", "2i", 0.3765, 0.1665, 0.1362], ["C", "2i", 0.3565, 0.7326, 0.5063], ["C", "2i", 0.3984, 0.2506, 0.3732], ["C", "2i", 0.4789, 0.4373, 0.2315], ["C", "2i", 0.4694, 0.9603, 0.7233], ["N", "2i", 0.0676, 0.1232, 0.6182], ["N", "2i", 0.0877, 0.0649, 0.8126], ["N", "2i", 0.0896, 0.7816, 0.6485], ["N", "2i", 0.111, 0.6705, 0.1275], ["N", "2i", 0.1119, 0.3592, 0.9974], ["N", "2i", 0.1865, 0.4327, 0.582], ["N", "2i", 0.2663, 0.1093, 0.0611], ["N", "2i", 0.2969, 0.2395, 0.4137], ["N", "2i", 0.3524, 0.7259, 0.9966], ["N", "2i", 0.3228, 0.7253, 0.3939], ["N", "2i", 0.4262, 0.531, 0.2054], ["N", "2i", 0.4964, 0.9166, 0.2615], ["H", "2i", 0.049, 0.6026, 0.2948], ["H", "2i", 0.0745, 0.7172, 0.933], ["H", "2i", 0.1399, 0.0143, 0.2022], ["H", "2i", 0.1389, 0.0604, 0.9079], ["H", "2i", 0.1682, 0.9389, 0.4474], ["H", "2i", 0.1956, 0.3598, 0.0752], ["H", "2i", 0.2321, 0.4369, 0.8653], ["H", "2i", 0.2782, 0.1555, 0.7555]], "relaxed_in": "r²SCAN+rVV10", "starting_structure": "a measured one from the Crystallography Open Database"}, "ground_state": {"method": "r²SCAN+rVV10", "program": "our DFT code", "energy_above_hull_meV_per_atom": 292, "magnetic_order": "antiferromagnetic"}, "notes_on_the_results": {"notes": ["The basins leave out 7% of the cell, where the density is under 0.001 electrons per bohr³.", "The remaining notes are on the crystal's structure and ground state.", "The crystal's relaxation moved far from the starting structure."]}, "run_times": {"this_property": ["Our DFT code, r²SCAN+rVV10 single point with Bader charges (74 atoms, 48 k-points, spin-polarised): 5.7 min on 16 vCPUs (AMD EPYC)."]}}